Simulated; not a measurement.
{"formula": "CrTaO4", "space_group": "P2_1/c", "property": "electric field gradients and quadrupole couplings", "method": {"name": "r²SCAN+U (U = 1 eV on Cr)", "program": "dft", "known_error": "In our tests on 74 crystals, none a known magnet or with a U, 83 quadrupole couplings lay typically 10% from the measured ones, but small ones can be far off, and in four salts with nearly degenerate d orbitals Fe's Mössbauer splittings were mostly 1.6 to 3 times too large."}, "notes": ["The gradients are for atoms at rest. Vzz is the tensor's principal value of largest size. A coupling is the size of eQVzz/h, for the isotope's tabulated quadrupole moment Q (Stone, IAEA, INDC(NDS)-0833, 2021). A site's number counts its element's sites in the structure's order.", "Spin–orbit coupling is left out, which can move the gradients at and beside Ta. In our tests it moved some heavy elements' by next to nothing, and Bi's in Bi₂Se₃ by over half.", "The gradients are those of the magnetic state, whose order, uneven filling of the orbitals or slight distortion can give a site a gradient or an asymmetry that the structure's symmetry forbids. Where it makes a site's atoms differ, the largest is given. An NQR line leaves out the hyperfine field of that order, which would split it.", "The remaining notes are on the crystal's structure and ground state.", "In our tests on oxides, the gap in r²SCAN with a U missed measured ones by 0.5 eV on average, and was about as often too wide as too narrow.", "r²SCAN+U can choose the wrong magnetic order, or give one to a crystal that really has none."], "caution": "Some of these results are doubtful; see the notes after them.", "values": {"sites": {"Cr": {"Vzz_1e21_V_per_m2": -0.84, "asymmetry": 0.87, "isotope": "53Cr", "quadrupole_coupling_size_MHz": 3.05, "highest_NQR_line_MHz": 1.71}, "Ta": {"Vzz_1e21_V_per_m2": -23.9, "asymmetry": 0.05, "isotope": "181Ta", "quadrupole_coupling_size_MHz": 1828, "highest_NQR_line_MHz": 392}, "O1": {"Vzz_1e21_V_per_m2": 5.24, "asymmetry": 0.75, "Vzz_axis": "at 76° to its shortest bond (to Ta)", "isotope": "17O", "quadrupole_coupling_size_MHz": 3.24, "highest_NQR_line_MHz": 0.894}, "O2": {"Vzz_1e21_V_per_m2": -3.49, "asymmetry": 0.96, "Vzz_axis": "at 84° to its shortest bond (to Ta)", "isotope": "17O", "quadrupole_coupling_size_MHz": 2.16, "highest_NQR_line_MHz": 0.575}}}, "structure": {"cell": {"a": 5.535, "b": 4.677, "c": 5.561, "beta": 114.28}, "sites": [["Cr", "2a", 0, 0, 0], ["Ta", "2d", 0.5, 0, 0.5], ["O", "4e", 0.1574, 0.1951, 0.3551], ["O", "4e", 0.3509, 0.6952, 0.6539]], "relaxed_in": "r²SCAN+U (U = 1 eV on Cr)", "starting_structure": "a calculated one from the Alexandria database"}, "ground_state": {"method": "r²SCAN+U", "program": "dft", "energy_above_hull_meV_per_atom": 13, "magnetic_order": "antiferromagnetic"}, "notes_on_the_results": {"notes": ["By Löwdin's projections, O1's p orbital along the axis of Vzz holds 1.60 electrons, and the two across it 1.70 each on average; O2's p orbital along the axis of Vzz holds 1.72 electrons, and the two across it 1.64 each on average. These counts move charge from anions to cations, so they compare only between sites with like neighbours, and to about 0.03 electron. In our tests an imbalance of under 0.2 electron followed the gradient poorly.", "Where the asymmetry is near 1, Vzz's sign and axis say little.", "The remaining notes are on the crystal's structure and ground state.", "The crystal lies 13 meV per atom above another structure of this formula, one from the Materials Project in space group I4_1md."]}, "run_times": {"this_property": ["r²SCAN+U single point with electric field gradients (24 atoms, 144 k-points, spin-polarised): 31 s on 16 vCPUs (AMD EPYC).", "r²SCAN+U single point (24 atoms, 144 k-points, spin-polarised): 30 s on 16 vCPUs (AMD EPYC).", "Together these used 16 vCPU-minutes."]}}